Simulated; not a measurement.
{"formula": "Y3Fe7Si2", "space_group": "R-3m", "property": "plasma frequency and Fermi velocity", "method": {"name": "r²SCAN", "program": "The DFT code and BoltzTraP2 26.3.1", "known_error": "In our tests on 28 metals, its plasma frequencies missed the measured ones by 13% in the median and were mostly too high, most of all in the magnets Fe and FeSn, at 1.7 and 2.6 times the measured."}, "notes": ["BoltzTraP2 interpolated the bands from 72 irreducible k-points. The sums over the Fermi surface are at 300 K, without spin–orbit coupling. The plasma frequency is Drude's, unscreened. All electrons are taken to have one mean free path λ, which isn't calculated. Correlations that make electrons heavier are left out.", "These are the figures of the magnetic order that is given, and can change much with that order.", "The remaining notes are on the crystal's structure and ground state.", "r²SCAN puts the magnetic metals Cr, Fe and Co too low in energy beside many of their compounds, so one that has been made can seem unstable, most of all where that element is among its competing phases.", "r²SCAN can give a metal moments that are too large, or that the real one lacks, and can choose the wrong order."], "structure": {"cell": {"a": 5.2, "c": 23.882}, "sites": [["Y", "3a", 0, 0, 0], ["Y", "6c", 0, 0, 0.1418], ["Fe", "3b", 0, 0, 0.5], ["Fe", "18h", 0.1647, 0.8353, 0.4125], ["Si", "6c", 0, 0, 0.3317]], "relaxed_in": "r²SCAN", "starting_structure": "a calculated one from the Alexandria database"}, "values": {"plasma_frequency_eV": 1.76, "rms_fermi_velocity_1e5_m_per_s": 1.91, "resistivity_times_mean_free_path_1e-16_ohm_m2": 34.5, "lowest_plasma_frequency_eV": 1.55, "highest_plasma_frequency_eV": 2.12, "resistivity_times_mean_free_path_along_best_axis_1e-16_ohm_m2": 27.7, "resistivity_times_mean_free_path_along_worst_axis_1e-16_ohm_m2": 39.3}, "ground_state": {"method": "r²SCAN", "program": "dft", "energy_above_hull_meV_per_atom": 93, "magnetic_order": "antiferromagnetic"}, "notes_on_the_results": {"notes": ["The plasma frequency is 1.55 eV in the ab plane and 2.12 along c, with a root mean square of 1.76. On their own k-mesh, these sums have 0.50 states per eV and atom at the Fermi level.", "The resistivity times λ is 39.3 × 10⁻¹⁶ Ω m² in the ab plane and 27.7 along c, with a harmonic mean of 34.5."]}, "run_times": {"this_property": ["r²SCAN single point with band energies, 4 runs (24 atoms, 338 k-points, spin-polarised): from 57 s (bands at 72 k-points) to 1.9 min (bands at 160 k-points) on 16 vCPUs, summing to 6.5 min.", "BoltzTraP2, band interpolation and Boltzmann transport, 2 runs (24 atoms, 20 bands): 4 s (72 irreducible k-points) and 7 s (27 irreducible k-points) on 4 vCPUs (Intel Xeon).", "Together these used 1.7 vCPU-hours."]}}